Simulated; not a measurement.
{"formula": "Mn2AuC", "space_group": "P6_3/mmc", "property": "plasma frequency and Fermi velocity", "method": {"name": "r²SCAN", "program": "The DFT code and BoltzTraP2 26.3.1", "known_error": "In our tests on 28 metals, its plasma frequencies missed the measured ones by 13% in the median and were mostly too high, most of all in the magnets Fe and FeSn, at 1.7 and 2.6 times the measured."}, "notes": ["BoltzTraP2 interpolated the bands from 1748 irreducible k-points. The sums over the Fermi surface are at 300 K, without spin–orbit coupling. The plasma frequency is Drude's, unscreened. All electrons are taken to have one mean free path λ, which isn't calculated. Correlations that make electrons heavier are left out.", "These are the figures of the magnetic order that is given, and can change much with that order.", "The remaining notes are on the crystal's structure and ground state.", "r²SCAN can give a metal moments that are too large, or that the real one lacks, and can choose the wrong order."], "values": {"plasma_frequency_eV": 2.36, "rms_fermi_velocity_1e5_m_per_s": 2.64, "resistivity_times_mean_free_path_1e-16_ohm_m2": 25.8, "lowest_plasma_frequency_eV": 1.85, "highest_plasma_frequency_eV": 2.57, "resistivity_times_mean_free_path_along_best_axis_1e-16_ohm_m2": 21.5, "resistivity_times_mean_free_path_along_worst_axis_1e-16_ohm_m2": 43.2}, "structure": {"cell": {"a": 2.945, "c": 13.057}, "sites": [["Mn", "4f", "1/3", "2/3", 0.5813], ["Au", "2c", "1/3", "2/3", 0.25], ["C", "2a", 0, 0, 0]], "relaxed_in": "r²SCAN", "starting_structure": "a calculated one from the Open Quantum Materials Database"}, "ground_state": {"method": "r²SCAN", "program": "dft", "energy_above_hull_meV_per_atom": 153, "magnetic_order": "antiferromagnetic"}, "notes_on_the_results": {"notes": ["The plasma frequency is 2.57 eV in the ab plane and 1.85 along c, with a root mean square of 2.36. On their own k-mesh, these sums have 0.37 states per eV and atom at the Fermi level.", "The resistivity times λ is 21.5 × 10⁻¹⁶ Ω m² in the ab plane and 43.2 along c, with a harmonic mean of 25.8."]}, "run_times": {"this_property": ["r²SCAN single point with band energies, 9 runs (8 atoms, 1,156 k-points, spin-polarised): from 9 s (bands at 236 k-points) to 25 s (bands at 320 k-points) on 16 vCPUs, summing to 2.5 min.", "BoltzTraP2, band interpolation and Boltzmann transport, 4 runs (8 atoms, 8 bands): from 4 s (111 irreducible k-points) to 17 s (1,748 irreducible k-points) on 4 vCPUs (AMD EPYC), summing to 30 s.", "Together these used 43 vCPU-minutes."]}}